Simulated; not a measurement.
{"formula": "Y4ScIn", "space_group": "P2_1/m", "property": "plasma frequency and Fermi velocity", "method": {"name": "r²SCAN", "program": "The DFT code and BoltzTraP2 26.3.1", "known_error": "In our tests on 28 metals, its plasma frequencies missed the measured ones by 13% in the median and were mostly too high, most of all in the magnets Fe and FeSn, at 1.7 and 2.6 times the measured."}, "notes": ["BoltzTraP2 interpolated the bands from 452 irreducible k-points. The sums over the Fermi surface are at 300 K, without spin–orbit coupling. The plasma frequency is Drude's, unscreened. All electrons are taken to have one mean free path λ, which isn't calculated. Correlations that make electrons heavier are left out.", "These are the figures of the magnetic order that is given, and can change much with that order.", "The remaining notes are on the crystal's structure and ground state.", "r²SCAN can give a metal moments that are too large, or that the real one lacks, and can choose the wrong order."], "caution": "The crystal's structure or ground state is in some doubt; see the notes after the results.", "structure": {"cell": {"a": 6.416, "b": 6.627, "c": 8.533, "beta": 99.55}, "sites": [["Y", "2e", 0.0806, 0.25, 0.3448], ["Y", "2e", 0.1596, 0.25, 0.9594], ["Y", "4f", 0.4133, 0.5023, 0.6816], ["Sc", "2e", 0.6652, 0.25, 0.9918], ["In", "2e", 0.8435, 0.25, 0.6395]], "relaxed_in": "r²SCAN", "starting_structure": "a calculated one from the Alexandria database"}, "values": {"plasma_frequency_eV": 1.63, "rms_fermi_velocity_1e5_m_per_s": 1.92, "resistivity_times_mean_free_path_1e-16_ohm_m2": 38.4, "lowest_plasma_frequency_eV": 1.48, "highest_plasma_frequency_eV": 1.8, "resistivity_times_mean_free_path_along_best_axis_1e-16_ohm_m2": 34.1, "resistivity_times_mean_free_path_along_worst_axis_1e-16_ohm_m2": 43.3, "spin_polarisation_of_current_percent": -7}, "ground_state": {"method": "r²SCAN", "program": "dft", "energy_above_hull_meV_per_atom": 118, "magnetic_order": "ferromagnetic", "kind_of_order_is_decided_in_this_method": false}, "notes_on_the_results": {"notes": ["The plasma frequency is 1.80 eV along b, 1.60 at 16° from a and 1.48 at 16° from the normal to the ab plane, with a root mean square of 1.63.", "The resistivity times λ is 34.1 × 10⁻¹⁶ Ω m² along b, 39.1 at 23° from a and 43.3 at 8° from [101], with a harmonic mean of 38.4.", "The mean plasma frequency is 1.12 eV for the majority spin and 1.19 eV for the minority spin, which add in squares. In these sums the two spins have 0.37 and 0.45 states per eV and atom, with root-mean-square velocities of 1.96 and 1.89 × 10⁵ m/s. With one relaxation time, the current's spin polarisation is 7%, in favour of the minority spin.", "The remaining notes are on the crystal's structure and ground state.", "The magnetic order is undecided, since the lowest states are too close to rank with confidence."]}, "run_times": {"this_property": ["r²SCAN single point with band energies, 5 runs (12 atoms, 280 k-points, spin-polarised): from 75 s (bands at 452 k-points) to 2.1 min (bands at 320 k-points) on 16 vCPUs (Intel Xeon), summing to 7.7 min.", "BoltzTraP2, band interpolation and Boltzmann transport, 3 runs (12 atoms, 20 bands): from 4 s (66 irreducible k-points) to 5 s (452 irreducible k-points) on 4 vCPUs (AMD EPYC), summing to 14 s.", "Together these used 2.1 vCPU-hours."]}}